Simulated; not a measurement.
{"material": "NiSb on InGaAs₂(001)", "family": "semiconductors under one contact", "design": {"semiconductor": "InGaAs2", "face": "(001)", "contact": "NiSb"}, "name": "NiSb on InGaAs₂(001)", "semiconductor": "InGaAs2", "semiconductor_face": "(001)", "contact": "NiSb", "contact_structure": "NiAs type", "contact_space_group": "P6_3/mmc", "spin": "none, so any magnetic order is left out", "terminating_element": null, "segregated_element": null, "method": "Periodic cells of alternating semiconductor and contact, each with two interfaces and its own orientation of the contact, which takes the strain. The learned potential PET-MAD chose each cell's endings and arrangement. Our DFT code then relaxed all but the semiconductor's middle in r²SCAN (PAW, 480 eV). A barrier joins r²SCAN's Fermi level to the bulk's HSE06 band edges through the electrostatic potential in that middle, with spin–orbit coupling in the valence edge. It and the interface energy are means of the cell's two interfaces. The interface energy is against the bulk semiconductor and the strained contact, whose strain energy is the learned potential's, at the chemical potentials given, which are in the middle of any range that is left free, and against the pure element for any added atoms. That with no reservoir has each cell at the potentials that favour it least, of those that the two crystals allow with the difference between the two mixed elements held as given. A relaxation has settled once its forces are under 0.12 eV/Å and the next step promises under 0.03 eV, or once they are under 0.35 eV/Å and two steps have gained under 0.03 eV.", "check_against_measurements": {"summary": "The calculated electron barriers were compared with 84 published values, for cleanly laid metals and a few silicides on 16 semiconductors, and their difference between two semiconductors under one contact was 0.42 eV off (root mean square), or 0.38 eV without two partly finished cases. Diamond, SiC, GaN and ZnO were then set aside, as their barriers had been 0.6 to 1.2 eV off in separate checks of changing the contact, and on the other eleven it was 0.30 eV off, against 0.58 eV for predicting none, with barriers that were 0.16 eV too low on average, and nearly 0.4 eV on ZnS, ZnTe and CdTe. The difference between two contacts on one III–V crystal was worse than predicting none, and so was that between two nitrides or other such compounds on Si or Ge. On Ge, counting a later comparison, six of the seven contacts that were calculated under 0.35 eV measure 0.49 to 0.60. The ordered alloys, InAs, GaSb, AlSb, AlP, BP, BAs, BeTe, CdSe, the polar faces of CdS, compound contacts on any of these but Si and Ge, hole barriers, interface energies and the effect of changing the face are unchecked.", "properties": {"electron barrier": {"bar": "missed, with an error in a change of 0.42 eV, against a bar of 0.40 and 1.50 for predicting no change, once two partly finished cases are counted", "least_change_taken_as_resolved": "0.45 eV"}}, "failed": {"a barrier's change between two contacts on one III–V crystal": "an error in a change of 0.22 eV, against a bar of 0.40 and 0.17 for predicting no change", "a barrier's change between two nitrides or other such compounds on Si or Ge": "an error in a change of 0.36 eV, against a bar of 0.40 and 0.26 for predicting no change"}}, "notes": ["with one cell, the barrier is that of the arrangement found, and another search could give a different one", "arsenic's chemical potential is against its layers as r²SCAN relaxed them, which lie much further apart than in grey arsenic", "every interface is clean and at 0 K; the search lets the outer 3 to 4 Å of each crystal mix, which for a reactive metal can take up most or all of the contact, as that may be only 11 Å thick", "the search is short and can miss the lowest arrangement, and the barriers have no image lowering or band bending", "the k-mesh is shifted to leave out the zone's centre, so states at a band's very edge aren't sampled; a negative barrier means that the Fermi level lies in the band, and its size is rough", "VASP supplied the band edges' small steps from the k-mesh to the true extrema, and the spin–orbit shift", "the two mixed elements' chemical potentials differ as the energies of formation of InAs and GaAs do, or as nearly as the contact allows", "InGaAs₂ is an ordered crystal, which stands for the alloy with equal parts"], "caution": "Some of these results are doubtful; see the notes after them.", "electron_barrier_eV": -0.03, "hole_barrier_eV": 0.55, "hse06_band_gap_eV": 0.52, "interface_energy_J_per_m2": 0.82, "interface_energy_with_no_reservoir_J_per_m2": 0.94, "values_are": "means over the cells", "cells_without_a_result": 0, "barrier_standard_error_eV": 0.14, "barrier_standard_error_is": "from the 0.14 eV by which such a contact's cells usually scatter", "chemical_potentials_against_the_elements_eV": {"In": -0.36, "Ga": -0.49, "As": -0.36, "Ni": -0.25, "Sb": -0.25}, "cells": [{"contact_face": "(10-11)", "contact_strains_percent": [-0.4, -4.4], "area_angstrom2": 69.0, "formula": "As34Ga16In20Ni27Sb28", "electron_barrier_eV": -0.03, "hole_barrier_eV": 0.55, "interface_energy_J_per_m2": 0.82, "k_mesh": [4, 4, 1], "largest_force_eV_per_angstrom": 0.049, "relaxation_settled": true, "thickest_mixed_layer_angstrom": 0.7, "contact_atoms": 55, "contact_atoms_over_3.6_angstrom_from_the_semiconductors": 34, "structure_from_the_learned_potential": {"lattice_angstrom": [[8.308, 0.0, 0.0], [0.0, 8.308, 0.0], [2.988, 0.344, 40.09]], "species": ["Ni", "Ni", "Sb", "Ni", "Sb", "Sb", "Ni", "Ni", "Ni", "As", "Ni", "Sb", "Sb", "Ni", "Ni", "Sb", "Sb", "As", "In", "In", "In", "In", "As", "As", "As", "As", "Ga", "Ga", "Ga", "Ga", "As", "As", "As", "As", "In", "In", "In", "In", "As", "As", "As", "As", "Ga", "Ga", "Ga", "Ga", "As", "As", "As", "As", "In", "In", "In", "In", "As", "As", "As", "As", "Ga", "Ga", "Ga", "Ga", "As", "As", "As", "As", "In", "In", "In", "In", "As", "As", "As", "As", "Ga", "Ga", "Ga", "Ga", "As", "As", "As", "As", "In", "In", "In", "In", "Sb", "Ni", "Sb", "Sb", "Ni", "Sb", "Sb", "Ni", "Sb", "Ni", "Ni", "Ni", "Sb", "Sb", "Sb", "Ni", "Ni", "Ni", "Sb", "Sb", "Sb", "Ni", "Ni", "Ni", "Sb", "Sb", "Sb", "Ni", "Ni", "Ni", "Sb", "Sb", "Sb", "Ni", "Ni", "Ni", "Sb", "Sb", "Sb"], "cartesian_positions_angstrom": [[7.448, 1.888, -15.523], [4.672, 4.638, -15.539], [4.43, 7.16, -15.37], [1.909, 7.41, -15.438], [1.697, 1.671, -15.245], [7.19, 4.402, -15.172], [6.01, 0.419, -14.172], [0.494, 5.932, -13.922], [3.26, 3.352, -13.905], [4.851, 4.881, -13.141], [4.535, 7.164, -12.87], [7.636, 1.919, -12.899], [2.052, 7.588, -12.671], [1.812, 1.806, -12.67], [7.137, 4.418, -12.538], [7.062, 7.121, -12.45], [4.36, 1.409, -12.446], [1.368, 4.184, -12.378], [6.168, 2.722, -10.379], [2.135, 5.894, -10.304], [1.96, 2.148, -10.184], [6.371, 5.64, -10.113], [4.208, 6.208, -8.718], [4.134, 2.184, -8.686], [8.163, 2.084, -8.672], [0.11, 6.204, -8.614], [-0.008, 0.005, -7.29], [8.331, 4.136, -7.254], [4.167, 0.037, -7.359], [4.142, 4.189, -7.243], [6.218, 8.303, -5.944], [6.237, 4.156, -5.914], [2.094, 0.008, -5.958], [2.08, 4.148, -5.893], [6.231, 6.231, -4.323], [6.231, 2.077, -4.323], [2.077, 6.231, -4.323], [2.077, 2.077, -4.323], [0.0, 6.231, -2.726], [8.308, 2.077, -2.726], [4.154, 6.231, -2.726], [4.154, 2.077, -2.726], [0.0, 0.0, -1.363], [8.308, 4.154, -1.363], [4.154, 0.0, -1.363], [4.154, 4.154, -1.363], [6.231, 8.308, 0.0], [6.231, 4.154, 0.0], [2.077, 0.0, 0.0], [2.077, 4.154, 0.0], [6.231, 6.231, 1.597], [6.231, 2.077, 1.597], [2.077, 6.231, 1.597], [2.077, 2.077, 1.597], [0.0, 6.231, 3.195], [8.308, 2.077, 3.195], [4.154, 6.231, 3.195], [4.154, 2.077, 3.195], [0.0, 0.0, 4.557], [8.308, 4.154, 4.557], [4.154, 0.0, 4.557], [4.154, 4.154, 4.557], [6.228, 8.316, 5.931], [6.224, 4.156, 5.938], [2.082, -0.018, 5.918], [2.084, 4.143, 5.933], [2.099, 2.05, 7.507], [6.236, 6.242, 7.523], [2.074, 6.225, 7.522], [6.199, 2.08, 7.537], [0.012, 2.064, 9.078], [0.004, 6.23, 9.128], [4.153, 6.246, 9.131], [4.13, 2.05, 9.178], [0.044, 4.116, 10.444], [8.292, 0.023, 10.458], [4.139, 4.175, 10.475], [4.11, 8.27, 10.568], [6.254, 4.018, 11.77], [2.085, 4.32, 11.885], [6.25, 8.197, 11.908], [1.986, 0.039, 11.929], [6.812, 6.024, 13.302], [2.135, 2.229, 13.42], [6.387, 1.984, 13.45], [1.452, 6.319, 13.624], [8.253, 2.826, 15.547], [8.077, 5.424, 15.692], [5.352, 5.584, 15.708], [2.719, 8.236, 15.725], [2.431, 2.469, 15.935], [4.907, 2.261, 15.943], [2.264, 4.954, 16.182], [5.194, 8.098, 16.184], [7.632, 7.838, 16.256], [6.49, 3.84, 17.213], [0.95, 1.069, 17.331], [3.733, 6.599, 17.47], [8.09, 5.432, 18.42], [2.56, 2.635, 18.545], [5.32, 8.187, 18.682], [5.1, 2.409, 18.792], [2.294, 5.17, 18.824], [7.852, 7.948, 18.848], [4.867, 4.911, 19.055], [7.608, 2.196, 18.991], [2.064, 7.726, 19.053], [0.876, 3.733, 20.221], [3.63, 1.005, 20.273], [6.44, 6.482, 20.267], [5.228, 2.566, 21.45], [8.005, 8.091, 21.46], [2.455, 5.304, 21.449], [7.755, 2.31, 21.664], [2.232, 7.849, 21.707], [4.986, 5.086, 21.721], [7.534, 4.836, 21.924], [1.968, 2.08, 21.956], [4.751, 7.61, 21.962], [3.562, 3.659, 23.16], [6.305, 0.907, 23.137], [0.824, 6.402, 23.137], [7.874, 2.467, 24.372], [2.403, 7.974, 24.346], [5.112, 5.233, 24.394]]}, "structure_relaxed_in_r2scan": {"lattice_angstrom": [[8.308, 0.0, 0.0], [0.0, 8.308, 0.0], [2.978, 0.333, 40.134]], "species": ["Ni", "Ni", "Sb", "Ni", "Sb", "Sb", "Ni", "Ni", "Ni", "As", "Ni", "Sb", "Sb", "Ni", "Ni", "Sb", "Sb", "As", "In", "In", "In", "In", "As", "As", "As", "As", "Ga", "Ga", "Ga", "Ga", "As", "As", "As", "As", "In", "In", "In", "In", "As", "As", "As", "As", "Ga", "Ga", "Ga", "Ga", "As", "As", "As", "As", "In", "In", "In", "In", "As", "As", "As", "As", "Ga", "Ga", "Ga", "Ga", "As", "As", "As", "As", "In", "In", "In", "In", "As", "As", "As", "As", "Ga", "Ga", "Ga", "Ga", "As", "As", "As", "As", "In", "In", "In", "In", "Sb", "Ni", "Sb", "Sb", "Ni", "Sb", "Sb", "Ni", "Sb", "Ni", "Ni", "Ni", "Sb", "Sb", "Sb", "Ni", "Ni", "Ni", "Sb", "Sb", "Sb", "Ni", "Ni", "Ni", "Sb", "Sb", "Sb", "Ni", "Ni", "Ni", "Sb", "Sb", "Sb", "Ni", "Ni", "Ni", "Sb", "Sb", "Sb"], "cartesian_positions_angstrom": [[7.453, 1.895, -15.556], [4.69, 4.644, -15.532], [4.444, 7.172, -15.396], [1.913, 7.409, -15.476], [1.698, 1.669, -15.264], [7.21, 4.411, -15.201], [6.008, 0.428, -14.185], [0.485, 5.925, -13.938], [3.26, 3.348, -13.922], [4.827, 4.857, -13.105], [4.54, 7.158, -12.911], [7.617, 1.914, -12.898], [2.046, 7.563, -12.695], [1.795, 1.776, -12.701], [7.158, 4.434, -12.564], [7.049, 7.12, -12.44], [4.349, 1.408, -12.463], [1.421, 4.178, -12.386], [6.176, 2.725, -10.388], [2.112, 5.913, -10.321], [1.965, 2.112, -10.214], [6.349, 5.635, -10.11], [4.186, 6.202, -8.706], [4.143, 2.169, -8.683], [8.171, 2.091, -8.664], [0.105, 6.199, -8.604], [-0.003, 0.007, -7.302], [8.331, 4.134, -7.25], [4.168, 0.035, -7.362], [4.13, 4.178, -7.249], [6.222, 8.303, -5.945], [6.23, 4.158, -5.91], [2.094, 0.008, -5.952], [2.078, 4.15, -5.882], [6.231, 6.231, -4.323], [6.231, 2.077, -4.323], [2.077, 6.231, -4.323], [2.077, 2.077, -4.323], [0.0, 6.231, -2.726], [8.308, 2.077, -2.726], [4.154, 6.231, -2.726], [4.154, 2.077, -2.726], [0.0, 0.0, -1.363], [8.308, 4.154, -1.363], [4.154, 0.0, -1.363], [4.154, 4.154, -1.363], [6.231, 8.308, 0.0], [6.231, 4.154, 0.0], [2.077, 0.0, 0.0], [2.077, 4.154, 0.0], [6.231, 6.231, 1.597], [6.231, 2.077, 1.597], [2.077, 6.231, 1.597], [2.077, 2.077, 1.597], [0.0, 6.231, 3.195], [8.308, 2.077, 3.195], [4.154, 6.231, 3.195], [4.154, 2.077, 3.195], [0.0, 0.0, 4.557], [8.308, 4.154, 4.557], [4.154, 0.0, 4.557], [4.154, 4.154, 4.557], [6.226, 8.316, 5.923], [6.223, 4.156, 5.93], [2.082, -0.018, 5.911], [2.083, 4.146, 5.928], [2.1, 2.049, 7.506], [6.236, 6.241, 7.523], [2.072, 6.227, 7.526], [6.195, 2.079, 7.534], [0.007, 2.059, 9.061], [-0.001, 6.23, 9.121], [4.154, 6.241, 9.125], [4.131, 2.042, 9.17], [0.034, 4.107, 10.434], [8.297, 0.028, 10.463], [4.126, 4.168, 10.477], [4.111, 8.263, 10.57], [6.246, 4.03, 11.748], [2.068, 4.292, 11.861], [6.252, 8.212, 11.897], [1.996, 0.02, 11.921], [6.832, 6.036, 13.302], [2.149, 2.212, 13.446], [6.355, 2.013, 13.45], [1.466, 6.285, 13.61], [8.249, 2.8, 15.564], [8.058, 5.403, 15.736], [5.343, 5.601, 15.701], [2.718, 8.257, 15.74], [2.448, 2.499, 15.968], [4.932, 2.277, 15.956], [2.292, 4.994, 16.143], [5.21, 8.108, 16.194], [7.671, 7.884, 16.202], [6.495, 3.865, 17.226], [0.971, 1.078, 17.357], [3.726, 6.617, 17.48], [8.091, 5.424, 18.445], [2.569, 2.643, 18.561], [5.313, 8.191, 18.68], [5.119, 2.425, 18.845], [2.295, 5.168, 18.84], [7.836, 7.95, 18.831], [4.871, 4.934, 19.049], [7.62, 2.202, 18.999], [2.059, 7.723, 19.073], [0.872, 3.728, 20.246], [3.628, 1.008, 20.278], [6.442, 6.483, 20.282], [5.216, 2.556, 21.476], [8.0, 8.078, 21.471], [2.453, 5.302, 21.467], [7.747, 2.304, 21.689], [2.233, 7.854, 21.725], [4.989, 5.085, 21.731], [7.54, 4.839, 21.943], [1.978, 2.088, 21.968], [4.755, 7.618, 21.968], [3.572, 3.664, 23.188], [6.301, 0.905, 23.154], [0.822, 6.39, 23.148], [7.87, 2.454, 24.401], [2.392, 7.966, 24.37], [5.114, 5.23, 24.422]]}}], "notes_on_the_results": {"notes": ["at electron barriers under 0.17 eV the Fermi level is inside r²SCAN's own conduction band, whose electrons may hold the barrier up", "the search could add or remove atoms at the chemical potentials given, as if from a reservoir, and the interface energy includes what that gained; had the two crystals been their only source, with pure elements left over or the alloy's proportions shifted, the same cells would give 0.94 J/m², or less if those elements reacted in turn", "along (001) this ordered alloy is a stack of pure planes, and the search tried only three of each face's four endings, so which parent compound's layer meets the contact, and a surplus of up to a plane, may come from that limit or from only a slight preference", "the calculated gap is 0.2 to 0.4 eV narrower than the measured one"]}, "run_times": ["structure search with the learned potential PET-MAD (125 atoms): 436 s on 16 vCPUs (AMD EPYC).", "r²SCAN relaxation in our DFT code (125 atoms): 384 s on 16 vCPUs (Intel Xeon).", "r²SCAN single point in our DFT code (125 atoms): 1,476 s on 16 vCPUs (AMD EPYC)."]}